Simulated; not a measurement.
{"formula": "CdP2", "space_group": "P4_32_12", "property": "the electronic and static permittivities, Born charges and optical vibrations at Γ", "method": {"name": "the dielectric response, starting from the crystal as relaxed in PBEsol", "program": "our DFT code", "run_in": "PBEsol", "as_run": ["Our DFT code calculated the response to a field and the vibrations at Γ by perturbation theory in PBEsol, for the relaxed crystal."], "by_quantity": ["birefringence: PBEsol, of the electrons alone, at long wavelengths; in size", "refractive index: PBEsol, of the electrons alone, at long wavelengths"], "in_general": "Perturbation theory gives the electronic permittivity and, except in most magnets, the Born charges. Where it can't take the ground state's functional, another stands in. Harmonic vibrations give the ions' part. Against measurements, r²SCAN's electronic permittivity was typically 5% off (HSE06's 2%), at worst 31% high or 66% low, and the top frequency 3%. Across 120 crystals, r²SCAN's static permittivity was typically 4% off below 20, and 21% above. Our DFT code gives the electrons' response and force constants. A repeat uses VASP. Our own scripts take slopes where runs give only forces or Berry phases, impose symmetry and sum rules, find the modes, and apply Gonze and Lee's formulas."}, "notes": ["Our DFT code calculated the response to a field and the vibrations at Γ by perturbation theory in PBEsol, for the relaxed crystal."], "values": {"electronic_permittivity": 10.23, "static_permittivity": 11.7, "refractive_index": 3.198, "birefringence": 0.105, "lowest_optical_vibration_at_Γ_in_cm⁻¹": 39, "highest_vibration_at_Γ_without_the_longitudinal_shift_in_cm⁻¹": 464, "highest_vibration_at_Γ_with_the_longitudinal_shift_in_cm⁻¹": 464}, "structure": {"cell": {"a": 5.273, "c": 19.685}, "sites": [["Cd", "8b", 0.1259, 0.3473, 0.2017], ["P", "8b", 0.022, 0.0203, 0.6259], ["P", "8b", 0.1909, 0.7141, 0.4354]], "relaxed_in": "PBEsol", "starting_structure": "a calculated one from the Materials Project"}, "notes_on_the_results": {"notes": ["Electronic permittivity ε∞, with the ions held: 10.45 in the plane of a and b and 9.78 along c, with a mean of 10.23. Well below the gap and above the vibrations, the mean gives a refractive index of 3.198, and the birefringence is 0.105, with the lower index for a field along c.", "Born charges in e, as means over directions: Cd +1.69 (principal values +1.30, +1.70 and +2.08), P1 −0.94 (principal values −1.29, −1.23 and −0.29), P2 −0.76 (principal values −1.24, −1.02 and −0.02).", "Static permittivity, with the ions free and the cell held: 11.9 in the plane of a and b and 11.4 along c, with a mean of 11.7. Of the 1.51 that the ions add to the mean, 0.47 comes from the vibration at 182 cm⁻¹ (kinetic energy 63% P and 37% Cd), 0.37 from that at 206 cm⁻¹ (64% P and 36% Cd) and 0.14 from that at 247 cm⁻¹ (88% P and 12% Cd). The lowest vibration that adds 0.1 or more is at 116 cm⁻¹ (82% P and 18% Cd), and adds 0.14. The polar vibrations' mean frequency, weighted by what each adds and taken over inverse squares, is 173 cm⁻¹. That leaves out those under 81 cm⁻¹, which together add only 0.07.", "Optical vibrations at Γ, without the longitudinal shift, run from 39 to 464 cm⁻¹, and number 69. The lowest one's kinetic energy is 71% Cd and 29% P, and the highest one's 100% P. With the field that a long polar wave brings, the highest frequency in any direction is 464 cm⁻¹."]}, "run_times": {"this_calculation": ["Our DFT code, PBEsol DFPT Γ-point phonons, permittivity and Born charges with their ground state (24 atoms, 32 k-points, 576-point k-mesh for the field's response in a reduced basis): 9.0 min on 16 vCPUs (Intel Xeon)."]}}